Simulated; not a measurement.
{"formula": "BaPd2Bi2", "space_group": "P2_1/m", "property": "surface energy and work function", "of": {"face": "(0 0 1)", "terminations": ["half a plane of Ba, with Bi at 1.33 Å beneath it as cut", "half a plane of Ba, with Pd at 1.44 Å beneath it as cut"]}, "method": {"name": "r²SCAN+rVV10 on a slab", "program": "dft", "known_error": "In our r²SCAN tests, work functions were 0.2 eV too low on average and up to 0.7 (37 faces of 16 crystals), and five elements' mean surface energies within 21% of measurement; compounds' are untested."}, "notes": ["The surface stress is rough: in our test on one face of a metal, it went from 0.8 to 1.9 N/m with the mesh and the thickness.", "The cut leaves half of one plane on each side, and a face that ends in a whole plane can have very different values.", "The cut breaks 16.6 Ba–Bi (3.64 to 3.78 Å), 16.6 Ba–Pd (3.34 to 3.88 Å) and 4.2 Pd–Bi (2.77 Å) bonds per nm², for the two new faces together.", "The slab's two sides differ, so its energy and stress are their means, and any pair of numbers is in the order of the terminations.", "The slab is bare and stoichiometric. A learned potential (PET-OMat) chose its cut and starting positions, from which r²SCAN+rVV10 relaxed it, with its middle held. A reconstruction may have been missed, and no other thickness was tried.", "The values leave out spin–orbit coupling."], "caution": "The crystal's structure or ground state is in some doubt; see the notes after the results.", "values": {"mean_surface_energy_J_per_m2": 1.01, "work_function_eV": [2.07, 1.82], "mean_tensile_surface_stress_averaged_over_directions_N_per_m": -0.2, "outer_atoms_move_out_from_slab_middle_A": [{"Ba": -0.31}, {"Ba": -0.32}]}, "structure": {"cell": {"a": 4.945, "b": 4.861, "c": 10.833, "beta": 91.46}, "sites": [["Ba", "2e", 0.2395, 0.25, 0.2417], ["Pd", "2e", 0.2513, 0.25, 0.6252], ["Pd", "2e", 0.8065, 0.25, 0.0006], ["Bi", "2e", 0.2881, 0.25, 0.8807], ["Bi", "2e", 0.7469, 0.25, 0.5016]], "relaxed_in": "r²SCAN+rVV10", "starting_structure": "a calculated one from the Materials Project", "slab": {"atoms": 20, "thickness_A": 10.8, "surface_cell": {"a": 6.93, "b": 6.93, "gamma": 89.0}}}, "ground_state": {"method": "r²SCAN+rVV10", "program": "dft", "energy_above_hull_meV_per_atom": 0, "magnetic_order": "none"}, "notes_on_the_results": {"notes": ["Another cut of this face gives 0.96 J/m², as the mean of its two sides.", "The remaining notes are on the crystal's structure and ground state.", "Only estimates put some other structures of this formula higher, so one may still be lower. They rest partly on a stored DFT result in the DFT code's r²SCAN, shifted by a fit to the scale of the DFT code's r²SCAN+rVV10, and partly on a structure that a learned potential relaxed, and DFT didn't."]}, "run_times": {"this_property": ["The learned potential PET-OMat, first guess at the structure, which DFT may not use (10 atoms): 8 s on 4 vCPUs (Intel Xeon).", "The learned potential PET-OMat, screening and relaxations of candidate slabs, 3 runs (at most 112 atoms): from 27 s (1 face) to 3.5 min (15 faces) on 16 vCPUs (Intel Xeon), summing to 4.6 min.", "r²SCAN+rVV10 relaxation in a fixed cell, 5 runs (cell with vacuum): from 26 s (10 atoms, 64 k-points, 4 steps) to 62 s (30 atoms, 32 k-points, 5 steps) on 16 vCPUs (AMD EPYC), summing to 4.0 min.", "r²SCAN+rVV10 single point, 9 runs: from 22 s (10 atoms, 792 k-points) to 65 s (30 atoms, 60 k-points, cell with vacuum) on 16 vCPUs (AMD EPYC), summing to 6.3 min.", "Together these used 4.0 vCPU-hours.", "These runs were for 5 cuts of its faces together."]}}